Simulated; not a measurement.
{"material": "amorphous Y₀.₅Zr₀.₅O₁.₅N₀.₁₇ on GaN", "family": "amorphous insulators on GaN and silicon carbide", "design": {"channel": "GaN", "host": "Zr", "guest": "Y", "share": 0.5, "nitrogen": 0.1}, "what": "one cell of amorphous Y₀.₅Zr₀.₅O₁.₅N₀.₁₇", "formula": "Y18Zr18N6O54", "method": "Quenched from the melt with the learned potential PET-MAD, which also gave the vibrations, and relaxed with its cell in r²SCAN (our DFT code). The gap with vibrations is from one snapshot, so its difference from the gap at rest is noisy. A gap is at Γ. It passes over one filled level for every 20 anions, and up to as many empty ones that are spread over fewer than ten atoms. The optical permittivity is from r²SCAN in VASP.", "check_against_measurements": {"summary": "Barriers for holes were compared with 18 photoemission values from three groups, mostly of simple oxides on GaN. A change of insulator within one group's values was 0.63 eV off, against 1.03 eV for predicting no change, but among the metal oxides alone it was hardly better than predicting no change. Barriers for electrons failed the same check (1.6 eV off, no better than no change), and oxynitrides, the interface's own dipole and the other properties are unchecked.", "properties": {"barrier for holes": {"bar": "missed, with an error in a change of 0.63 eV, where 0.5 was allowed and predicting no change gives 1.03", "least_change_taken_as_resolved": "0.65 eV"}}, "failed": {"barrier for electrons": "an error in a change of 1.63 eV, against a bar of 0.50 and 1.60 for predicting no change"}}, "known_limit": "Against 12 measured cases on GaN and SiC, ten of this method's conduction edges were within about 0.8 eV, as often high as low. MgO's was about 3 eV too low, and that of an oxide of Al and Ti 1.5 eV too high. So a change in the barrier for electrons between insulators was no better than predicting none.", "caveats": ["By our own rule, a cell is partly crystallised if its cations' strongest Bragg peak is over half a perfect crystal's. Glassy ones have 0.15 to 0.4 of it, and some lie between.", "The hybrid's gaps of these glasses can miss those of real films by about 2 eV either way. Silica's is 9.9 eV against a measured 8.9 (Afanas'ev and Stesmans, 2000), and MgO's barriers on GaN are 2.3 eV for holes and 0.1 for electrons, against a measured 1.2 and 2.8 (Supardan and colleagues, 2019)."], "quench_ps": 14.7, "partly_crystallised": false, "density_g_cm3": 5.212, "optical_permittivity_zz": 4.45, "gap_ev": {"r2scan": 3.744, "hse06": 4.636, "dielectric_dependent_pbe0": 5.178, "dielectric_dependent_pbe0_with_vibrations": 5.131}, "cations": {"Y": {"anions_around": 6.556, "median_bond_angstrom": 2.308}, "Zr": {"anions_around": 6.111, "median_bond_angstrom": 2.136}}, "largest_force_left_ev_angstrom": 0.033, "structure_from_learned_potential": {"lattice_angstrom": [[11.021, 0.0, 0.0], [0.0, 11.021, 0.0], [0.0, 0.0, 11.021]], "sites_fractional": [["Y", 0.9084, 0.2297, 0.1925], ["O", 0.6264, 0.4004, 0.8371], ["N", 0.8524, 0.203, 0.5707], ["Zr", 0.5358, 0.1875, 0.7586], ["Y", 0.0925, 0.5362, 0.7332], ["Zr", 0.7338, 0.5479, 0.2132], ["Zr", 0.6771, 0.022, 0.2316], ["Y", 0.3442, 0.6871, 0.5463], ["O", 0.715, 0.8251, 0.9011], ["O", 0.4601, 0.5341, 0.625], ["O", 0.0249, 0.6473, 0.8886], ["Zr", 0.0883, 0.0338, 0.9387], ["O", 0.246, 0.6667, 0.7289], ["O", 0.8103, 0.9091, 0.1277], ["O", 0.0547, 0.1472, 0.7877], ["Zr", 0.8005, 0.3484, 0.7392], ["Zr", 0.1835, 0.1975, 0.242], ["O", 0.1595, 0.5923, 0.1022], ["Y", 0.9775, 0.5042, 0.0337], ["Zr", 0.9217, 0.0499, 0.4173], ["O", 0.7562, 0.1488, 0.0889], ["O", 0.5204, 0.3822, 0.4311], ["O", 0.7713, 0.6856, 0.3549], ["O", 0.9925, 0.9919, 0.5773], ["Zr", 0.8866, 0.794, 0.2551], ["Y", 0.1834, 0.8552, 0.228], ["O", 0.5041, 0.8208, 0.627], ["O", 0.1748, 0.9059, 0.8118], ["Zr", 0.696, 0.2528, 0.4724], ["Y", 0.2265, 0.7332, 0.9353], ["Y", 0.1057, 0.8462, 0.6399], ["O", 0.5673, 0.6592, 0.8329], ["O", 0.8659, 0.4005, 0.9001], ["O", 0.0924, 0.8641, 0.0424], ["Y", 0.9029, 0.7914, 0.969], ["Y", 0.4679, 0.3351, 0.2499], ["O", 0.9115, 0.9782, 0.8793], ["Y", 0.6956, 0.3219, 0.0048], ["O", 0.0299, 0.6806, 0.3231], ["N", 0.7741, 0.1553, 0.3334], ["Y", 0.538, 0.771, 0.0034], ["O", 0.589, 0.6692, 0.1687], ["O", 0.3549, 0.7755, 0.1218], ["O", 0.2842, 0.8857, 0.5678], ["O", 0.3103, 0.2417, 0.3836], ["Zr", 0.1526, 0.542, 0.3123], ["Zr", 0.6536, 0.7885, 0.7312], ["O", 0.3284, 0.2733, 0.1167], ["O", 0.5463, 0.9994, 0.7888], ["N", 0.8612, 0.6534, 0.1186], ["O", 0.345, 0.5018, 0.2278], ["O", 0.0659, 0.1358, 0.0967], ["Zr", 0.4767, 0.4973, 0.8096], ["O", 0.5209, 0.144, 0.2464], ["Zr", 0.6113, 0.5264, 0.5086], ["Y", 0.0266, 0.3043, 0.5221], ["O", 0.5533, 0.1585, 0.5465], ["N", 0.3979, 0.328, 0.7603], ["O", 0.9318, 0.4445, 0.6403], ["O", 0.1599, 0.3943, 0.905], ["N", 0.7409, 0.1759, 0.7947], ["O", 0.7444, 0.4548, 0.392], ["O", 0.5403, 0.185, 0.9487], ["O", 0.3892, 0.8454, 0.8946], ["O", 0.252, 0.5162, 0.4701], ["Zr", 0.2593, 0.4391, 0.0542], ["O", 0.016, 0.9225, 0.3124], ["Y", 0.6507, 0.82, 0.4612], ["Y", 0.4124, 0.0851, 0.0647], ["Y", 0.4171, 0.0649, 0.4102], ["N", 0.0382, 0.1811, 0.3544], ["Y", 0.9035, 0.5879, 0.4856], ["O", 0.8393, 0.4047, 0.1443], ["O", 0.2589, 0.1112, 0.9322], ["O", 0.119, 0.3796, 0.1857], ["Zr", 0.375, 0.9322, 0.7349], ["O", 0.019, 0.4538, 0.3992], ["O", 0.5437, 0.9301, 0.345], ["Zr", 0.8755, 0.066, 0.7084], ["O", 0.3706, 0.5509, 0.9549], ["O", 0.7616, 0.9185, 0.6511], ["O", 0.5141, 0.6632, 0.4167], ["O", 0.7125, 0.6625, 0.5986], ["O", 0.1728, 0.3416, 0.6476], ["O", 0.0202, 0.6772, 0.6084], ["Y", 0.353, 0.3648, 0.5507], ["O", 0.7859, 0.9212, 0.363], ["O", 0.5689, 0.9599, 0.0778], ["Y", 0.7042, 0.0257, 0.9406], ["O", 0.2815, 0.0317, 0.24], ["O", 0.2741, 0.7209, 0.3482], ["Zr", 0.4224, 0.6647, 0.2486], ["O", 0.3467, 0.1091, 0.6954], ["O", 0.6023, 0.4281, 0.1431], ["Zr", 0.2316, 0.2412, 0.7957], ["O", 0.673, 0.3867, 0.6133]]}, "structure_after_r2scan": {"lattice_angstrom": [[10.945, 0.074, 0.036], [0.074, 10.917, -0.258], [0.036, -0.258, 11.18]], "sites_fractional": [["Y", 0.8984, 0.2317, 0.1956], ["O", 0.6113, 0.3936, 0.8307], ["N", 0.8502, 0.2072, 0.5728], ["Zr", 0.532, 0.1934, 0.7678], ["Y", 0.0993, 0.5314, 0.7354], ["Zr", 0.7375, 0.5476, 0.2156], ["Zr", 0.6749, 0.0172, 0.2273], ["Y", 0.338, 0.6812, 0.5469], ["O", 0.7187, 0.8192, 0.9014], ["O", 0.4587, 0.5293, 0.6151], ["O", 0.032, 0.6459, 0.8896], ["Zr", 0.0865, 0.0317, 0.9411], ["O", 0.2786, 0.6271, 0.755], ["O", 0.8122, 0.911, 0.1295], ["O", 0.0541, 0.1392, 0.7872], ["Zr", 0.7945, 0.3541, 0.7336], ["Zr", 0.1794, 0.2009, 0.2372], ["O", 0.1627, 0.5963, 0.1036], ["Y", 0.9826, 0.5011, 0.0295], ["Zr", 0.9195, 0.0559, 0.4158], ["O", 0.7479, 0.1537, 0.0875], ["O", 0.5266, 0.3741, 0.4274], ["O", 0.7754, 0.6896, 0.3562], ["O", 0.9943, 0.9989, 0.5688], ["Zr", 0.8867, 0.7948, 0.2565], ["Y", 0.1802, 0.849, 0.2274], ["O", 0.4991, 0.8165, 0.6258], ["O", 0.1786, 0.8953, 0.8212], ["Zr", 0.6849, 0.2513, 0.4738], ["Y", 0.2319, 0.7296, 0.9431], ["Y", 0.0926, 0.8582, 0.653], ["O", 0.5645, 0.6616, 0.822], ["O", 0.8591, 0.4122, 0.8932], ["O", 0.0925, 0.8665, 0.0443], ["Y", 0.9042, 0.79, 0.973], ["Y", 0.4706, 0.3327, 0.2468], ["O", 0.9128, 0.9732, 0.8739], ["Y", 0.6958, 0.3263, 0.9955], ["O", 0.0324, 0.6878, 0.3246], ["N", 0.7667, 0.157, 0.3325], ["Y", 0.5427, 0.7629, 0.0031], ["O", 0.5943, 0.6699, 0.1688], ["O", 0.3573, 0.7765, 0.1262], ["O", 0.2731, 0.8724, 0.5905], ["O", 0.3072, 0.2424, 0.3778], ["Zr", 0.155, 0.5444, 0.3144], ["Zr", 0.6512, 0.8003, 0.7322], ["O", 0.3294, 0.271, 0.1158], ["O", 0.559, 0.9837, 0.7867], ["N", 0.8641, 0.654, 0.1191], ["O", 0.3501, 0.5041, 0.2291], ["O", 0.0576, 0.1415, 0.0954], ["Zr", 0.4572, 0.5092, 0.8022], ["O", 0.5143, 0.1359, 0.2404], ["Zr", 0.6128, 0.5307, 0.507], ["Y", 0.0239, 0.3134, 0.5178], ["O", 0.5425, 0.156, 0.539], ["N", 0.3907, 0.3307, 0.756], ["O", 0.9285, 0.4555, 0.6406], ["O", 0.1624, 0.3937, 0.9103], ["N", 0.7406, 0.1799, 0.7972], ["O", 0.7468, 0.461, 0.3891], ["O", 0.533, 0.1797, 0.9465], ["O", 0.3912, 0.858, 0.9108], ["O", 0.2509, 0.5097, 0.4686], ["Zr", 0.2667, 0.4408, 0.0584], ["O", 0.0137, 0.9287, 0.3063], ["Y", 0.6491, 0.825, 0.4626], ["Y", 0.4072, 0.0715, 0.0596], ["Y", 0.4142, 0.0645, 0.3922], ["N", 0.0339, 0.1873, 0.3502], ["Y", 0.9074, 0.5998, 0.4925], ["O", 0.8427, 0.4057, 0.1342], ["O", 0.2523, 0.1138, 0.9334], ["O", 0.1248, 0.3866, 0.1884], ["Zr", 0.376, 0.9256, 0.7445], ["O", 0.017, 0.4618, 0.3994], ["O", 0.5412, 0.92, 0.3358], ["Zr", 0.8775, 0.0721, 0.7085], ["O", 0.3819, 0.5534, 0.9692], ["O", 0.7711, 0.9171, 0.6513], ["O", 0.514, 0.6625, 0.4168], ["O", 0.7155, 0.669, 0.5933], ["O", 0.1699, 0.3327, 0.647], ["O", 0.0533, 0.6736, 0.606], ["Y", 0.3552, 0.3591, 0.5475], ["O", 0.7828, 0.9256, 0.3646], ["O", 0.5728, 0.9557, 0.073], ["Y", 0.7049, 0.0252, 0.938], ["O", 0.2758, 0.0304, 0.2318], ["O", 0.2751, 0.7226, 0.3515], ["Zr", 0.4272, 0.67, 0.2498], ["O", 0.3539, 0.1028, 0.7142], ["O", 0.6052, 0.4253, 0.1466], ["Zr", 0.2279, 0.2393, 0.7968], ["O", 0.6717, 0.3934, 0.6096]]}, "run_times": ["r²SCAN and HSE06 on the channel's crystal in our DFT code (4 atoms): 11 s on 16 vCPUs (Intel Xeon).", "melt, quench and vibrations of the glass with PET-MAD, 6 runs (96 atoms): 1,442 to 2,959 s each on 4 vCPUs (AMD EPYC).", "r²SCAN relaxation of the glass in our DFT code, 6 runs (96 atoms): 143 to 380 s each on 16 vCPUs (AMD EPYC, Intel Xeon).", "levels of the glass in our DFT code, once with HSE06 and twice with dielectric-dependent PBE0, 6 runs (96 atoms): 178 to 672 s each on 16 vCPUs (AMD EPYC, Intel Xeon).", "melt and quench of the insulator on the channel with PET-MAD, 10 runs (283 atoms): 654 to 1,534 s each on 16 vCPUs (AMD EPYC, Intel Xeon).", "r²SCAN relaxation of the stack in our DFT code, 10 runs (373 atoms): 397 to 1,052 s each on 16 vCPUs (AMD EPYC, Intel Xeon)."]}